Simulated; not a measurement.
{"formula": "Li8N2Se", "space_group": "I4_1md", "property": "point defect", "of": {"defect": "interstitial H"}, "method": {"name": "DD-RSH-CAM supercell at one k-point, with the atoms held where r²SCAN left them after a search in PBEsol, and corrected for its size", "program": "VASP 6.6.1, with our DFT code for the band gap and the permittivities, and pydefect 0.10.1 for the correction", "known_error": "Hydrogen's levels were 0.13 eV from measured ones on average in eight semiconductors, though in wide gaps it came out deep where a shallow state is also seen."}, "notes": ["Charges from +1 to −1 were calculated, in a supercell of 88 atoms whose images lie 9.9 Å apart. There, at one mean-value k-point, away from Γ, VASP relaxed eleven defect structures with PBEsol, and then, with r²SCAN, the best at each charge that the defect held. A relaxation stops, often at its first step in the second functional, once it is predicted to gain under 4 meV more in the first or 8 meV in the second, and that gain is counted. One that runs out of steps may have up to 50 meV left. The size correction (after Kumagai and Oba) uses a static permittivity of 18.5 to 18.6 by axis.", "Only its likeliest places were calculated, so a lower one may have been missed. Only the nearest neighbours are listed, so longer bonds may be left out.", "The remaining notes are on the crystal's structure and ground state.", "The gap in r²SCAN is typically 20 to 30% too narrow, by our tests."], "values": {"host_band_gap_eV": 3.73, "stable_charges": [1, -1], "transition_levels": [{"charges": "+1/-1", "above_valence_band_eV": 2.95, "below_conduction_band_eV": 0.78}]}, "structure": {"cell": {"a": 7.02, "c": 9.897}, "sites": [["Li", "4a", 0, 0, 0], ["Li", "4a", 0, 0, 0.4229], ["Li", "8b", 0, 0.1533, 0.1935], ["Li", "16c", 0.1881, 0.2353, 0.5584], ["N", "8b", 0, 0.2685, 0.3841], ["Se", "4a", 0, 0, 0.7349]], "relaxed_in": "r²SCAN", "starting_structure": "a calculated one from the Materials Project"}, "ground_state": {"method": "r²SCAN", "program": "our DFT code", "energy_above_hull_meV_per_atom": 0, "magnetic_order": "none"}, "notes_on_the_results": {"notes": ["VASP then ran DD-RSH-CAM on three of the defect's structures and on the perfect cell, with the atoms held. Those are the states that were stable in r²SCAN or might become so, and the hybrid hasn't tested any other charge. The valence-band top is the perfect cell's highest level, moved by r²SCAN's step from its k-point to the true top, and the gap of 3.7 eV is DD-RSH-CAM's by our DFT code. DD-RSH-CAM's share of exact exchange falls from 100% at short range to 20% at long range, which is the inverse of the crystal's electronic permittivity, and is half way between at 0.4 Å.", "As the Fermi level rises through the gap, the defect's charge goes from +1 to −1. (+1/−1) lies 2.95 eV above the valence-band top and 0.78 eV below the conduction-band bottom. It takes more than one electron at once (negative U), and there the charge 0 lies 0.77 eV higher by a hydrogen-like estimate.", "Counting from the valence-band top, the study from r²SCAN's energies, in HSE06's gap of 3.0 eV, has (+1/−1) at 2.35 eV. That puts (+1/−1) 0.65 eV below HSE06's conduction-band bottom.", "At a charge of +1, it has 1 N at 1.05 Å, and 2 Li atoms have moved 0.8 to 1.0 Å off their sites. At a charge of −1, it has 3 Li at 1.70 to 2.00 Å."]}, "run_times": {"this_property": ["Our DFT code, r²SCAN DFPT permittivity and Born charges with their ground state (22 atoms, 75 k-points, further k-points of its own for the field's response): 12 s on 16 vCPUs (AMD EPYC).", "Our DFT code, RPA@r²SCAN dielectric matrix at one q-point with its ground state (22 atoms, 4 k-points, 1,017 empty bands, 150 eV screening cutoff): 38 s on 16 vCPUs (Intel Xeon).", "Our DFT code, DD-RSH-CAM single point (22 atoms, 75 k-points): 3.5 min on 16 vCPUs (Intel Xeon).", "Our DFT code, DD-RSH-CAM's screened stand-in single point with band energies (22 atoms, 75 k-points, bands at 4 k-points): 2.9 min on 16 vCPUs (Intel Xeon).", "Our DFT code, r²SCAN single point (22 atoms, 75 k-points): 10 s on 4 vCPUs (Intel Xeon).", "Our DFT code, HSE06 single point with band energies (22 atoms, 75 k-points, bands at 4 k-points): 1.8 min on 16 vCPUs (Intel Xeon).", "Our DFT code, r²SCAN single point with band energies (22 atoms, 75 k-points, bands at 4 k-points): 12 s on 4 vCPUs (Intel Xeon).", "Our DFT code, r²SCAN DFPT Γ-point phonons, permittivity and Born charges with their ground state (22 atoms, 75 k-points, further k-points of its own for the field's response): 41 s on 16 vCPUs (AMD EPYC).", "pydefect, finite-size charge corrections, 13 runs: 3 to 4 s each on 4 vCPUs, summing to 41 s.", "Its runs, timed or not, include those on the perfect crystal, and the semilocal search for the defect's structures."]}}